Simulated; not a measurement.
{"formula": "Li3CeU2Se6", "space_group": "C2/m", "property": "a calculation that gave no result", "of": {"calculation": "an absorption spectrum", "settings": {"gap": "HSE06", "wavelength": 589, "thickness": 500}}, "method": {"name": "an absorption spectrum, for the crystal as relaxed in r²SCAN", "program": "dft"}, "notes": ["The remaining notes are on the crystal's structure and ground state.", "r²SCAN leaves the 4f electron of trivalent Ce at the Fermi level, which can make an insulator a metal. A partly filled 4f shell has several states in r²SCAN, and a calculation can end in one that is up to 0.1 eV per atom above the lowest.", "A partly filled 5f shell has several states in r²SCAN, and a calculation can end in one that is up to 0.1 eV per atom above the lowest, with another gap and another ranking of the magnetic orders.", "The ground state's moments on uranium are the spins alone, without the orbital moments that spin–orbit coupling brings. The real moments on uranium, and their order, may be quite different, or they may vanish.", "Beside the open 4f shell of trivalent Ce, Eu or Yb, the gap in r²SCAN usually opens at the 4f levels, and was 4 to 8 times too narrow in our tests on five oxides.", "r²SCAN can choose the wrong magnetic order, or give one to a crystal that really has none."], "structure": {"cell": {"a": 7.251, "b": 12.567, "c": 6.987, "beta": 110.19}, "sites": [["Li", "2a", 0, 0, 0], ["Li", "4g", 0, 0.3313, 0], ["Ce", "2d", 0, 0.5, 0.5], ["U", "4h", 0, 0.1665, 0.5], ["Se", "4i", 0.2487, 0, 0.7595], ["Se", "8j", 0.2454, 0.1688, 0.2416]], "relaxed_in": "r²SCAN", "starting_structure": "a calculated one from the Alexandria database"}, "ground_state": {"method": "r²SCAN", "program": "dft", "energy_above_hull_meV_per_atom": 16, "magnetic_order": "antiferromagnetic"}, "notes_on_the_results": {"notes": ["The electrons settled in another state when the spectrum was calculated."]}, "run_times": {"this_calculation": ["r²SCAN single point with independent-particle optics (24 atoms, 75 k-points, 1 k-point for the optics, 102 empty bands, spin-polarised): 3.6 min on 16 vCPUs (Intel Xeon)."]}}